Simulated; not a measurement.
{"formula": "CsNaTe", "space_group": "P4/nmm", "property": "lattice thermal conductivity", "of": {"temperature_K": 300}, "method": {"name": "the phonons' Boltzmann equation with three-phonon, four-phonon and isotope scattering, and wave-like tunnelling between branches, on forces from r²SCAN+rVV10", "program": "The DFT code, phono3py 4.13 and FourPhonon 1.3, with our own scripts for the force constants", "known_error": "In our test of r²SCAN near 300 K on 44 crystals that are bonded in three dimensions, it lay typically 13% above single crystals' measured values and 50% above polycrystals', and one in ten was off by a factor of 2."}, "notes": ["The crystal is taken as perfectly ordered, and any mixing of its elements on one kind of site, as in a solid solution, would usually lower the conductivity, and greatly if their masses differ widely.", "The conductivity is a mean over directions, for the perfect lattice as it is at 0 K, whether or not that survives to this temperature.", "The force constants were fitted to the forces in 108 randomly displaced supercells, with Born charges found by perturbation theory with r²SCAN.", "The strongest bonds set the cubic forces' share, which says little of a loosely held atom.", "The carriers' medians are weighted by the heat that each mode carries, and that of the free path needn't be the product of the other two. These medians follow whichever modes still carry the heat, so more scattering can raise them.", "Branches are counted from the lowest at each wavevector.", "The phonons' mesh has 2,025 wavevectors, and a listed mode's share of the heat is that of all its equivalent wavevectors together. The modes nearest Γ also stand for the longer waves that the mesh misses, so their shares, and those of the lowest frequencies, depend on the mesh. The four-phonon rates are sampled at random, so the lifetime and share of a mode that is scattered mostly that way can be far off.", "Tunnelling between branches is in the conductivity, and is left out of the shares of the heat and of the medians.", "The grains' walls are taken to scatter every phonon. The values by axis within one grain have the bulk crystal's tunnelling.", "Wavevectors q are in the reciprocal axes of the conventional cell.", "The values leave out spin–orbit coupling.", "The remaining notes are on the crystal's structure and ground state.", "The gap in r²SCAN+rVV10 is typically 20 to 30% too narrow, by our tests.", "With spin–orbit coupling a gap in r²SCAN+rVV10 is usually too narrow, so it needn't be nearer the real one than the gap without."], "caution": "Some of these results are doubtful; see the notes after them.", "structure": {"origin_choice": 2, "cell": {"a": 5.278, "c": 8.508}, "sites": [["Cs", "2c", 0.25, 0.25, 0.3449], ["Na", "2a", 0.75, 0.25, 0], ["Te", "2c", 0.25, 0.25, 0.7998]], "relaxed_in": "r²SCAN+rVV10", "starting_structure": "a calculated one from the Materials Project"}, "values": {"conductivity_W_per_m_K": 1.3, "conductivity_by_axis_W_per_m_K": {"a": 1.5, "b": 1.5, "c": 0.85}, "isotopically_pure_conductivity_W_per_m_K": 1.3, "conductivity_in_100_nm_grains_W_per_m_K": 0.97, "conductivity_by_axis_within_one_100_nm_grain_W_per_m_K": {"a": 1.1, "b": 1.1, "c": 0.62}, "frequency_below_which_heat_is_carried_in_100_nm_grains_cm-1": {"50%": 36, "90%": 87}, "percent_of_heat_by_the_lowest_three_branches_in_100_nm_grains": 66, "lattice_thermal_diffusivity_mm2_per_s": 1.2, "isochoric_heat_capacity_MJ_per_m3_K": 1.03, "heat_carriers": {"median_free_path_nm": 18, "median_speed_km_per_s": 1.3, "median_lifetime_ps": 12, "percent_of_heat_capacity_that_carries_half_the_heat": 2.3}, "frequency_below_which_heat_is_carried_cm-1": {"50%": 30, "90%": 73}, "percent_of_heat_by_frequency_cm-1": {"0 to 20": 35, "20 to 40": 34, "40 to 60": 15, "60 to 80": 8, "80 to 100": 1, "100 to 120": 0, "120 to 140": 1, "140 to 160": 4, "over 160": 2}, "percent_of_heat_by_branch": {"1": 30, "2": 23, "3": 21, "4": 2, "5": 3, "6": 4, "7 to 18": 17}, "modes_that_carry_the_most_heat": [{"branch": 3, "at": "q = (1/15, 0, 0)", "equivalent_wavevectors": 4, "frequency_cm-1": 12, "speed_km_per_s": 2.8, "lifetime_ps": 82, "percent_of_heat": 3.2}, {"branch": 1, "at": "q = (1/15, 0, 1/9)", "equivalent_wavevectors": 8, "frequency_cm-1": 8, "speed_km_per_s": 1.3, "lifetime_ps": 160, "percent_of_heat": 2.5}, {"branch": 3, "at": "q = (1/15, 0, 1/9)", "equivalent_wavevectors": 8, "frequency_cm-1": 15, "speed_km_per_s": 2.5, "lifetime_ps": 42, "percent_of_heat": 2.4}, {"branch": 2, "at": "q = (1/15, 1/15, 0)", "equivalent_wavevectors": 4, "frequency_cm-1": 10, "speed_km_per_s": 1.7, "lifetime_ps": 180, "percent_of_heat": 2.3}, {"branch": 2, "at": "q = (1/15, 1/15, 1/9)", "equivalent_wavevectors": 8, "frequency_cm-1": 11, "speed_km_per_s": 1.6, "lifetime_ps": 100, "percent_of_heat": 2.1}, {"branch": 1, "at": "q = (1/15, 0, 0)", "equivalent_wavevectors": 4, "frequency_cm-1": 5, "speed_km_per_s": 1.2, "lifetime_ps": 280, "percent_of_heat": 2.1}, {"branch": 3, "at": "q = (0, 0, 1/9)", "equivalent_wavevectors": 2, "frequency_cm-1": 11, "speed_km_per_s": 2.5, "lifetime_ps": 83, "percent_of_heat": 1.4}, {"branch": 2, "at": "q = (1/15, 0, 1/9)", "equivalent_wavevectors": 8, "frequency_cm-1": 9, "speed_km_per_s": 1.7, "lifetime_ps": 40, "percent_of_heat": 1.0}], "heat_capacity_weighted_anharmonic_linewidth_percent_of_frequency": 2.4, "cubic_forces_at_classical_thermal_displacements_percent_of_harmonic": 26, "four_phonon_percent_of_heat_carrying_phonons_scattering": 16, "tunnelling_percent_of_conductivity": 4}, "ground_state": {"method": "r²SCAN+rVV10", "program": "dft", "energy_above_hull_meV_per_atom": 0, "magnetic_order": "none"}, "notes_on_the_results": {"notes": ["The conductivity would be 25% higher without four-phonon scattering, and 2% lower in the relaxation-time approximation.", "Our own correction for the longest sound waves, which phono3py's mesh samples poorly, gives 8% of the conductivity.", "Tunnelling isn't calculated again for the mean values without four-phonon scattering, with one isotope of each element and in grains, but is held at 0.05 W/(m K).", "By the fitted force constants, the lowest optical mode at Γ is 44 cm⁻¹, moving the atoms mostly perpendicular to c, with 83% of its kinetic energy on Cs and 17% on Te; and the lowest mode of the waves that double the cell, at Z, is 15 cm⁻¹, moving the atoms mostly perpendicular to c, with 52% of its kinetic energy on Te and 39% on Cs. Under 40 cm⁻¹ the fit can be off by tens of cm⁻¹, and can hide a weak instability.", "A separate calculation of its harmonic spectrum, by frozen waves, found no imaginary mode at its own wavevectors.", "The remaining notes are on the crystal's structure and ground state.", "Learned potentials relaxed some other structures of this formula and put them higher, and DFT didn't calculate them, so one may still be lower."]}, "run_times": {"this_property": ["Drawing of randomly displaced supercells: 1 s on 4 vCPUs (AMD EPYC).", "r²SCAN+rVV10 single point, 90 runs: from 8 s (24 atoms, 2×2×2 k-mesh) to 18 s (30 atoms, 12 k-points) on 16 vCPUs, summing to 17 min.", "r²SCAN+rVV10 single point, 22 runs (18 atoms): from 15 s to 24 s (both of those: 12 k-points) on 4 vCPUs (AMD EPYC), summing to 6.8 min.", "r²SCAN DFPT permittivity and Born charges with their ground state (6 atoms, 64 k-points, further k-points of its own for the field's response): 21 s on 4 vCPUs (AMD EPYC).", "phono3py and FourPhonon, phonon Boltzmann transport with three-phonon scattering and randomly sampled four-phonon processes, after a fit of force constants to given forces (6 atoms, 2,025 three-phonon q-points): 3.4 min on 16 vCPUs (AMD EPYC).", "Together these used 5.8 vCPU-hours."]}}